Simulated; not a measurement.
{"formula": "UO2(C2O4)·3H2O", "space_group": "P2_1/c", "property": "refractive index and optical absorption", "method": {"name": "r²SCAN+rVV10 by independent particles, moved to HSE06's gap, without excitons, local fields, phonons or spin–orbit coupling", "program": "dft", "known_error": "In our tests on 54 crystals with direct gaps over 1.2 eV, it missed the refractive index measured below the gap by 3% on average, while Abbe numbers were about a quarter too high, and absorption near the edge was often only half the measured."}, "notes": ["The onsets share the error of HSE06's gap.", "The remaining notes are on the crystal's structure and ground state.", "A real form can lie above another if it is made at high pressure or temperature. DFT can also misrank two forms, as r²SCAN puts rutile above anatase, and hcp Co above bcc.", "Where empty 5f levels set the gap, that in r²SCAN+rVV10 can be far narrower than a hybrid functional's, and we haven't tested it against measurement.", "With spin–orbit coupling a gap in r²SCAN+rVV10 is usually too narrow, so it needn't be nearer the real one than the gap without."], "caution": "Some of these results are doubtful; see the notes after them.", "structure": {"cell": {"a": 5.478, "b": 17.014, "c": 9.617, "beta": 110.88}, "sites": [["U", "4e", 0.002, 0.0673, 0.2464], ["H", "4e", 0.0695, 0.747, 0.2673], ["H", "4e", 0.142, 0.2182, 0.1536], ["H", "4e", 0.2608, 0.2406, 0.4443], ["H", "4e", 0.407, 0.1833, 1.0173], ["H", "4e", 0.2387, 0.646, 0.7749], ["H", "4e", 0.427, 0.717, 0.8298], ["C", "4e", 0.4685, 0.5414, 0.9677], ["C", "4e", 0.4683, 0.0406, 0.9638], ["O", "4e", 0.0648, 0.2041, 0.2287], ["O", "4e", 0.1872, 0.5818, 0.1401], ["O", "4e", 0.1864, 0.0581, 0.1289], ["O", "4e", 0.322, 0.2698, 0.537], ["O", "4e", 0.2601, 0.5488, 0.8578], ["O", "4e", 0.2716, 0.0462, 0.8478], ["O", "4e", 0.2644, 0.7004, 0.7511], ["O", "4e", 0.3787, 0.5955, 0.4715], ["O", "4e", 0.3703, 0.0942, 0.471]], "relaxed_in": "r²SCAN+rVV10", "starting_structure": "a measured one from the Crystallography Open Database"}, "values": {"refractive_index_at_long_wavelengths": 1.61, "electronic_permittivity": 2.58, "refractive_index_at_589_nm": 1.63, "refractive_index_at_589_nm_by_polarisation": {"along b": 1.57, "at 23° from c": 1.61, "at 44° from a": 1.71}, "birefringence_at_long_wavelengths": 0.12, "birefringence_at_589_nm": 0.135, "abbe_number": 36, "onset_of_direct_absorption_at_1_per_μm_eV": 4.44, "onset_above_band_gap_eV": 0.11, "onset_of_direct_absorption_at_10_per_μm_eV": 4.81, "direct_absorption_at_589_nm_per_μm": 0, "efficiency_of_an_ideal_solar_cell_0.5_μm_thick_by_direct_absorption_percent": 0.0}, "ground_state": {"method": "r²SCAN+rVV10", "program": "dft", "energy_above_hull_meV_per_atom": 54, "magnetic_order": "none"}, "notes_on_the_results": {"notes": ["Every transition is moved up by 1.80 eV, which makes the least direct gap 4.33 eV, as in HSE06. That is also its band gap.", "The transition across r²SCAN+rVV10's least direct gap, at Γ, is forbidden or nearly so: its Kane energy 2|p|²/m is under 0.01 eV. The first transition at that point whose mean Kane energy is 1 eV or more lies 2.90 eV higher.", "Some polarisation reaches 1 per μm at 4.42 eV, and at 5.24 eV all of them do, a spread of 0.83 eV. The first polarisation lies at 45° from a and the last at 29° from c, 85° apart.", "Up to 11 eV, the mean ε₂, smoothed by 0.1 eV, has 8 peaks, of which the lowest in energy and the most prominent are 0.57 at 4.8 eV, 1.4 at 5.5 eV, 2.0 at 9.3 eV and 2.3 at 10.2 eV.", "Local fields would lower the index and the absorption most for light polarised perpendicular to its chains. With an empty 5f shell, the real absorption can begin far under HSE06's gap. UO₃'s begins about 1 eV under it (Wei et al., Chem. Sci. 16, 6744, 2025), and uranyl salts absorb from 2.5 eV (Skrodzki et al., Sci. Rep. 8, 11629, 2018), though our HSE06 gives UO₂F₂ a gap of 5.0 eV. If p, d or f levels of uranium form a band edge, spin–orbit coupling mixes them, which can brighten a weak or forbidden transition, though not one that parity forbids, and can shrink the spread between polarisations. r²SCAN+rVV10 misplaces the f levels of uranium, so the transitions from or to them are unreliable.", "Spin–orbit coupling, which is left out, narrows the least direct gap by 0.25 eV, and may move the onsets by as much.", "A uranyl group also absorbs light from about 2.5 eV (Skrodzki et al., 2018, Sci. Rep. 8, 11629), by an excitation within the group, which a band gap leaves out.", "The remaining notes are on the crystal's structure and ground state.", "The crystal's relaxation moved far from the starting structure.", "Another structure of this formula, one from the Materials Project in space group P2_1/c too but with its atoms arranged differently, lies 15 meV per atom below the crystal.", "The ground state's band edges weren't searched for again with spin–orbit coupling, so its gap with that may be too wide."]}, "run_times": {"this_property": ["HSE06 single point with band energies (72 atoms, 12 k-points, bands at 7 k-points): 7.6 min on 32 vCPUs (AMD EPYC).", "r²SCAN+rVV10 single point with independent-particle optics (72 atoms, 20 k-points, 402 bands, k·p interpolation between the k-points): 93 s on 16 vCPUs (AMD EPYC).", "r²SCAN+rVV10 single point with independent-particle optics (72 atoms, 20 k-points, 1 k-point for the optics, 153 empty bands): 54 s on 16 vCPUs (AMD EPYC).", "Together these used 4.7 vCPU-hours."]}}